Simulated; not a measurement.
{"formula": "BaNiF5", "space_group": "P2_12_12_1", "property": "infrared spectrum", "method": {"name": "r²SCAN+U (U = 2.4 eV on Ni), from the harmonic vibrations at Γ and the Born charges, with those charges from Berry phases, and with the electronic permittivity in HSE06", "program": "dft", "known_error": "In our tests of r²SCAN on 200 measured infrared and Raman lines of 41 crystals, half of the frequencies were within 1.6% and nine in ten within 7%, soft ones worst, but no intensity was compared with a measurement; none of those tests was on a magnet."}, "notes": ["In our tests HSE06's electronic permittivity was 5% below the measured one in MnO, and 7 to 25% below PBEsol+U's in four oxides.", "By symmetry, the optical modes are 21A, seen in Raman spectra alone; and 20B1 + 20B2 + 20B3, seen in both Raman and infrared spectra.", "Only a few kinds of bond are examined in naming a mode's motion, so it may also stretch others.", "The lines are at their harmonic, transverse frequencies. Stability away from Γ wasn't calculated. Intensities are areas, averaged over directions and for a mole of the formula as it's written. A relative one has the largest as 100, and is null where symmetry forbids the line. Brackets give the direction of the field that is absorbed. Only the main shares of the kinetic energy are given.", "The remaining notes are on the crystal's structure and ground state.", "In our tests on five chlorides and bromides, the gap in r²SCAN with a U was up to 1.5 eV too narrow. We have tested no fluoride, whose gap may be several eV too narrow.", "r²SCAN+U can choose the wrong magnetic order, or give one to a crystal that really has none."], "values": {"infrared_active_lines": 60, "strongest_line_cm-1": 592, "its_intensity_km_per_mol": 173, "total_intensity_km_per_mol": 1402, "highest_polar_longitudinal_frequency_cm-1": 656, "lines": [{"frequency_cm-1": 39, "symmetry": "A", "relative_intensity": null, "raman_active": true, "kinetic_energy": "Ba 39%, F 36%, Ni 25%"}, {"frequency_cm-1": 51, "symmetry": "A", "relative_intensity": null, "raman_active": true, "kinetic_energy": "Ba 69%, F 22%"}, {"frequency_cm-1": 56, "symmetry": "B1 (∥ c)", "relative_intensity": 0, "raman_active": true, "kinetic_energy": "Ba 82%"}, {"frequency_cm-1": 62, "symmetry": "B1 (∥ c)", "relative_intensity": 0, "raman_active": true, "kinetic_energy": "Ba 38%, F 36%, Ni 26%"}, {"frequency_cm-1": 72, "symmetry": "B2 (∥ b)", "relative_intensity": 0, "raman_active": true, "kinetic_energy": "Ba 79%, F 15%"}, {"frequency_cm-1": 87, "symmetry": "B3 (∥ a)", "relative_intensity": 23, "raman_active": true, "kinetic_energy": "F 44%, Ba 44%"}, {"frequency_cm-1": 88, "symmetry": "B3 (∥ a)", "relative_intensity": 1, "raman_active": true, "kinetic_energy": "Ba 67%, F 22%"}, {"frequency_cm-1": 91, "symmetry": "A", "relative_intensity": null, "raman_active": true, "kinetic_energy": "Ba 63%, F 27%"}, {"frequency_cm-1": 96, "symmetry": "B2 (∥ b)", "relative_intensity": 0, "raman_active": true, "kinetic_energy": "Ba 85%"}, {"frequency_cm-1": 105, "symmetry": "A", "relative_intensity": null, "raman_active": true, "kinetic_energy": "Ba 57%, F 40%"}, {"frequency_cm-1": 109, "symmetry": "B3 (∥ a)", "relative_intensity": 8, "raman_active": true, "kinetic_energy": "Ba 70%, F 22%"}, {"frequency_cm-1": 113, "symmetry": "B1 (∥ c)", "relative_intensity": 1, "raman_active": true, "kinetic_energy": "F 50%, Ba 38%"}, {"frequency_cm-1": 113, "symmetry": "B2 (∥ b)", "relative_intensity": 52, "raman_active": true, "kinetic_energy": "Ba 47%, F 36%, Ni 17%"}, {"frequency_cm-1": 117, "symmetry": "A", "relative_intensity": null, "raman_active": true, "kinetic_energy": "F 68%, Ba 19%"}, {"frequency_cm-1": 118, "symmetry": "B2 (∥ b)", "relative_intensity": 0, "raman_active": true, "kinetic_energy": "F 61%, Ni 26%"}, {"frequency_cm-1": 119, "symmetry": "B1 (∥ c)", "relative_intensity": 43, "raman_active": true, "kinetic_energy": "F 43%, Ba 40%, Ni 17%"}, {"frequency_cm-1": 120, "symmetry": "A", "relative_intensity": null, "raman_active": true, "kinetic_energy": "F 78%, Ba 19%"}, {"frequency_cm-1": 120, "symmetry": "B3 (∥ a)", "relative_intensity": 7, "raman_active": true, "kinetic_energy": "F 67%, Ba 21%"}, {"frequency_cm-1": 129, "symmetry": "B2 (∥ b)", "relative_intensity": 3, "raman_active": true, "kinetic_energy": "F 63%, Ni 25%"}, {"frequency_cm-1": 131, "symmetry": "B1 (∥ c)", "relative_intensity": 6, "raman_active": true, "kinetic_energy": "F 51%, Ba 33%, Ni 16%"}, {"frequency_cm-1": 134, "symmetry": "B3 (∥ a)", "relative_intensity": 0, "raman_active": true, "kinetic_energy": "F 81%"}, {"frequency_cm-1": 139, "symmetry": "B3 (∥ a)", "relative_intensity": 7, "raman_active": true, "kinetic_energy": "F 76%, Ba 23%"}, {"frequency_cm-1": 140, "symmetry": "A", "relative_intensity": null, "raman_active": true, "kinetic_energy": "F 54%, Ba 27%, Ni 18%"}, {"frequency_cm-1": 146, "symmetry": "B2 (∥ b)", "relative_intensity": 0, "raman_active": true, "kinetic_energy": "F 92%"}, {"frequency_cm-1": 148, "symmetry": "B1 (∥ c)", "relative_intensity": 0, "raman_active": true, "kinetic_energy": "F 89%"}, {"frequency_cm-1": 172, "symmetry": "B1 (∥ c)", "relative_intensity": 19, "raman_active": true, "kinetic_energy": "F 84%"}, {"frequency_cm-1": 180, "symmetry": "B3 (∥ a)", "relative_intensity": 0, "raman_active": true, "kinetic_energy": "F 66%, Ni 29%"}, {"frequency_cm-1": 183, "symmetry": "B2 (∥ b)", "relative_intensity": 6, "raman_active": true, "kinetic_energy": "F 79%, Ni 17%"}, {"frequency_cm-1": 183, "symmetry": "A", "relative_intensity": null, "raman_active": true, "kinetic_energy": "F 66%, Ni 30%"}, {"frequency_cm-1": 190, "symmetry": "B3 (∥ a)", "relative_intensity": 9, "raman_active": true, "kinetic_energy": "F 79%"}, {"frequency_cm-1": 191, "symmetry": "B2 (∥ b)", "relative_intensity": 7, "raman_active": true, "kinetic_energy": "F 89%"}, {"frequency_cm-1": 195, "symmetry": "B1 (∥ c)", "relative_intensity": 0, "raman_active": true, "kinetic_energy": "F 89%"}, {"frequency_cm-1": 198, "symmetry": "A", "relative_intensity": null, "raman_active": true, "kinetic_energy": "F 90%"}, {"frequency_cm-1": 229, "symmetry": "B1 (∥ c)", "relative_intensity": 3, "raman_active": true, "kinetic_energy": "F 98%"}, {"frequency_cm-1": 232, "symmetry": "B2 (∥ b)", "relative_intensity": 0, "raman_active": true, "kinetic_energy": "F 99%"}, {"frequency_cm-1": 239, "symmetry": "A", "relative_intensity": null, "raman_active": true, "kinetic_energy": "F 99%"}, {"frequency_cm-1": 239, "symmetry": "B3 (∥ a)", "relative_intensity": 0, "raman_active": true, "kinetic_energy": "F 93%"}, {"frequency_cm-1": 251, "symmetry": "A", "relative_intensity": null, "raman_active": true, "kinetic_energy": "F 93%"}, {"frequency_cm-1": 256, "symmetry": "B3 (∥ a)", "relative_intensity": 0, "raman_active": true, "kinetic_energy": "F 86%"}, {"frequency_cm-1": 258, "symmetry": "B2 (∥ b)", "relative_intensity": 6, "raman_active": true, "kinetic_energy": "F 98%"}, {"frequency_cm-1": 263, "symmetry": "B1 (∥ c)", "relative_intensity": 0, "raman_active": true, "kinetic_energy": "F 98%"}, {"frequency_cm-1": 265, "symmetry": "A", "relative_intensity": null, "raman_active": true, "kinetic_energy": "F 90%"}, {"frequency_cm-1": 275, "symmetry": "B2 (∥ b)", "relative_intensity": 4, "raman_active": true, "kinetic_energy": "F 99%"}, {"frequency_cm-1": 278, "symmetry": "B3 (∥ a)", "relative_intensity": 16, "raman_active": true, "kinetic_energy": "F 85%"}, {"frequency_cm-1": 285, "symmetry": "B1 (∥ c)", "relative_intensity": 8, "raman_active": true, "kinetic_energy": "F 99%"}, {"frequency_cm-1": 289, "symmetry": "A", "relative_intensity": null, "raman_active": true, "kinetic_energy": "F 86%"}, {"frequency_cm-1": 292, "symmetry": "B2 (∥ b)", "relative_intensity": 0, "raman_active": true, "kinetic_energy": "F 79%, Ni 21%"}, {"frequency_cm-1": 296, "symmetry": "B1 (∥ c)", "relative_intensity": 6, "raman_active": true, "kinetic_energy": "F 74%, Ni 26%"}, {"frequency_cm-1": 299, "symmetry": "B3 (∥ a)", "relative_intensity": 1, "raman_active": true, "kinetic_energy": "F 97%"}, {"frequency_cm-1": 315, "symmetry": "A", "relative_intensity": null, "raman_active": true, "kinetic_energy": "F 90%"}, {"frequency_cm-1": 316, "symmetry": "B2 (∥ b)", "relative_intensity": 0, "raman_active": true, "kinetic_energy": "F 92%"}, {"frequency_cm-1": 321, "symmetry": "B3 (∥ a)", "relative_intensity": 10, "raman_active": true, "kinetic_energy": "F 81%, Ni 18%"}, {"frequency_cm-1": 322, "symmetry": "A", "relative_intensity": null, "raman_active": true, "kinetic_energy": "F 91%"}, {"frequency_cm-1": 322, "symmetry": "B1 (∥ c)", "relative_intensity": 39, "raman_active": true, "kinetic_energy": "F 74%, Ni 25%"}, {"frequency_cm-1": 325, "symmetry": "B3 (∥ a)", "relative_intensity": 0, "raman_active": true, "kinetic_energy": "F 94%"}, {"frequency_cm-1": 340, "symmetry": "B2 (∥ b)", "relative_intensity": 5, "raman_active": true, "kinetic_energy": "F 83%, Ni 16%"}, {"frequency_cm-1": 341, "symmetry": "B1 (∥ c)", "relative_intensity": 1, "raman_active": true, "kinetic_energy": "F 89%"}, {"frequency_cm-1": 346, "symmetry": "A", "relative_intensity": null, "raman_active": true, "kinetic_energy": "F 79%, Ni 21%"}, {"frequency_cm-1": 350, "symmetry": "B1 (∥ c)", "relative_intensity": 5, "raman_active": true, "kinetic_energy": "F 88%"}, {"frequency_cm-1": 352, "symmetry": "B3 (∥ a)", "relative_intensity": 4, "raman_active": true, "kinetic_energy": "F 84%, Ni 15%"}, {"frequency_cm-1": 354, "symmetry": "B2 (∥ b)", "relative_intensity": 2, "raman_active": true, "kinetic_energy": "F 91%"}, {"frequency_cm-1": 386, "symmetry": "A", "relative_intensity": null, "raman_active": true, "kinetic_energy": "F 86%", "motion": "stretches Ni–F"}, {"frequency_cm-1": 391, "symmetry": "B2 (∥ b)", "relative_intensity": 24, "raman_active": true, "kinetic_energy": "F 88%", "motion": "stretches Ni–F"}, {"frequency_cm-1": 397, "symmetry": "A", "relative_intensity": null, "raman_active": true, "kinetic_energy": "F 88%", "motion": "stretches Ni–F"}, {"frequency_cm-1": 399, "symmetry": "B1 (∥ c)", "relative_intensity": 26, "raman_active": true, "kinetic_energy": "F 83%, Ni 17%", "motion": "stretches Ni–F"}, {"frequency_cm-1": 400, "symmetry": "B3 (∥ a)", "relative_intensity": 2, "raman_active": true, "kinetic_energy": "F 100%", "motion": "stretches Ni–F"}, {"frequency_cm-1": 407, "symmetry": "B3 (∥ a)", "relative_intensity": 34, "raman_active": true, "kinetic_energy": "F 76%, Ni 24%", "motion": "stretches Ni–F"}, {"frequency_cm-1": 409, "symmetry": "B1 (∥ c)", "relative_intensity": 8, "raman_active": true, "kinetic_energy": "F 92%", "motion": "stretches Ni–F"}, {"frequency_cm-1": 409, "symmetry": "B2 (∥ b)", "relative_intensity": 55, "raman_active": true, "kinetic_energy": "F 75%, Ni 25%", "motion": "stretches Ni–F"}, {"frequency_cm-1": 512, "symmetry": "B3 (∥ a)", "relative_intensity": 25, "raman_active": true, "kinetic_energy": "F 97%", "motion": "stretches Ni–F"}, {"frequency_cm-1": 513, "symmetry": "A", "relative_intensity": null, "raman_active": true, "kinetic_energy": "F 95%", "motion": "stretches Ni–F"}, {"frequency_cm-1": 519, "symmetry": "B1 (∥ c)", "relative_intensity": 12, "raman_active": true, "kinetic_energy": "F 98%", "motion": "stretches Ni–F"}, {"frequency_cm-1": 527, "symmetry": "B2 (∥ b)", "relative_intensity": 0, "raman_active": true, "kinetic_energy": "F 100%", "motion": "stretches Ni–F"}, {"frequency_cm-1": 587, "symmetry": "B1 (∥ c)", "relative_intensity": 53, "raman_active": true, "kinetic_energy": "F 60%, Ni 40%", "motion": "stretches Ni–F"}, {"frequency_cm-1": 589, "symmetry": "B2 (∥ b)", "relative_intensity": 52, "raman_active": true, "kinetic_energy": "F 58%, Ni 42%", "motion": "stretches Ni–F"}, {"frequency_cm-1": 590, "symmetry": "A", "relative_intensity": null, "raman_active": true, "kinetic_energy": "F 63%, Ni 37%", "motion": "stretches Ni–F"}, {"frequency_cm-1": 592, "symmetry": "B3 (∥ a)", "relative_intensity": 100, "raman_active": true, "kinetic_energy": "F 62%, Ni 38%", "motion": "stretches Ni–F"}, {"frequency_cm-1": 609, "symmetry": "B1 (∥ c)", "relative_intensity": 65, "raman_active": true, "kinetic_energy": "F 57%, Ni 43%", "motion": "stretches Ni–F"}, {"frequency_cm-1": 613, "symmetry": "A", "relative_intensity": null, "raman_active": true, "kinetic_energy": "F 58%, Ni 42%", "motion": "stretches Ni–F"}, {"frequency_cm-1": 614, "symmetry": "B3 (∥ a)", "relative_intensity": 5, "raman_active": true, "kinetic_energy": "F 57%, Ni 43%", "motion": "stretches Ni–F"}, {"frequency_cm-1": 637, "symmetry": "B2 (∥ b)", "relative_intensity": 41, "raman_active": true, "kinetic_energy": "F 59%, Ni 41%", "motion": "stretches Ni–F"}]}, "structure": {"cell": {"a": 4.801, "b": 5.72, "c": 13.809}, "sites": [["Ba", "4a", 0.2295, 0.1433, 0.1599], ["Ni", "4a", 0.1562, 0.1313, 0.4166], ["F", "4a", 0.0055, 0.8983, 0.4859], ["F", "4a", 0.0451, 0.8737, -0.0009], ["F", "4a", 0.1402, 0.6343, 0.1645], ["F", "4a", 0.1892, 0.1038, 0.8269], ["F", "4a", 0.208, 0.6298, 0.844]], "relaxed_in": "r²SCAN+U (U = 2.4 eV on Ni)", "starting_structure": "a guess, made by putting other elements into another crystal's structure, and relaxing or resizing it with learned potentials"}, "ground_state": {"method": "r²SCAN+U", "program": "dft", "energy_above_hull_meV_per_atom": 0, "magnetic_order": "ferromagnetic"}, "notes_on_the_results": {"notes": ["The Born charges, as means over directions and each element's atoms, are 2.78 for Ba, 2.36 for Ni and −1.03 for F. A line's dipole needn't follow from the mean Born charges, since their principal values run from −1.79 to −0.52 for F."]}, "run_times": {"this_property": ["r²SCAN+U finite-difference Γ-point phonons with their ground state (28 atoms, 72 k-points, spin-polarised): 21 min on 16 vCPUs (AMD EPYC).", "r²SCAN+U single point with Berry-phase polarisation, 43 runs (28 atoms, 168 k-points, spin-polarised): 50 s to 2.4 min each on 16 vCPUs, summing to 73 min.", "HSE06 single point (28 atoms, 24 k-points, spin-polarised): 13 min on 16 vCPUs (AMD EPYC).", "HSE06 DFPT permittivity and Born charges with their ground state (28 atoms, 24 k-points, further k-points of its own for the field's response, spin-polarised): 8.7 min on 32 vCPUs (AMD EPYC).", "Together these used 33 vCPU-hours."]}}